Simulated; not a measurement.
{"formula": "ZnCoF4", "space_group": "C2/c", "property": "altermagnetism and spin splitting", "method": {"name": "r²SCAN+U (U = 2.3 eV on Co)", "program": "dft", "known_error": "Its classing of a given order agreed with a second analysis for all 137 antiferromagnets in our tests, so it is as sure as the calculated order and structure."}, "notes": ["In the calculated order, spins are opposed in all of the Co–Co pairs at 3.60 Å and in none at 5.01 Å. The real crystal's pattern can be another.", "The remaining notes are on the crystal's structure and ground state.", "In our tests on five chlorides and bromides, the gap in r²SCAN with a U was up to 1.5 eV too narrow. We have tested no fluoride, whose gap may be several eV too narrow.", "r²SCAN+U can choose the wrong magnetic order, or give one to a crystal that really has none."], "caution": "Some of these results are doubtful; see the notes after them.", "values": {"is_altermagnet": false, "largest_spin_moment_within_a_sphere_μB": 2.64, "best_other_order_less_best_altermagnet_meV_per_magnetic_atom": -0.2}, "structure": {"cell": {"a": 10.962, "b": 5.178, "c": 5.006, "beta": 112.91}, "sites": [["Zn", "4e", 0, 0.2149, 0.25], ["Co", "4c", 0.25, 0.25, 0], ["F", "8f", 0.1134, 0.0735, 0.6562], ["F", "8f", 0.1383, 0.4285, 0.2032]], "relaxed_in": "r²SCAN+U (U = 2.3 eV on Co)", "starting_structure": "a calculated one from the Alexandria database"}, "ground_state": {"method": "r²SCAN+U", "program": "dft", "energy_above_hull_meV_per_atom": 68, "magnetic_order": "antiferromagnetic"}, "notes_on_the_results": {"notes": ["It isn't an altermagnet, since a translation takes one spin's atoms to the other's, which makes the two spins' bands the same at every k-point. Of the orders that were searched, the best altermagnet lies within 0.5 meV per Co of it, which is too close to rank. That compares the best order of each sort on the structure and k-points of the search's rougher runs, and so leaves out what each gains by relaxing.", "The remaining notes are on the crystal's structure and ground state.", "The crystal's relaxation moved far from the starting structure.", "Another structure of this formula, one from Alexandria in space group P2_1/c, lies 68 meV per atom below the crystal."]}}